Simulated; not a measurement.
{"formula": "Pd3Ag2Au6", "space_group": "C2/m", "property": "electric field gradients and quadrupole couplings", "method": {"name": "r²SCAN", "program": "dft", "known_error": "These runs use's own PAW data, which differ from the ground state's."}, "notes": ["The gradients are for atoms at rest. Vzz is the tensor's principal value of largest size. A coupling is the size of eQVzz/h, for the isotope's tabulated quadrupole moment Q (Stone, IAEA, INDC(NDS)-0833, 2021). A site's number counts its element's sites in the structure's order.", "Spin–orbit coupling is left out, which can move the gradients at and beside Au. In our tests it moved some heavy elements' by next to nothing, and Bi's in Bi₂Se₃ by over half."], "caution": "Some of these results are doubtful; see the notes after them.", "structure": {"cell": {"a": 9.035, "b": 4.08, "c": 10.31, "beta": 105.06}, "sites": [["Pd", "2a", 0, 0, 0], ["Pd", "4i", 0.0916, 0, 0.6349], ["Ag", "4i", 0.1807, 0, 0.2736], ["Au", "4i", 0.2725, 0, 0.9078], ["Au", "4i", 0.365, 0, 0.5447], ["Au", "4i", 0.454, 0, 0.1826]], "relaxed_in": "r²SCAN", "starting_structure": "a calculated one from the Alexandria database"}, "values": {"sites": {"Pd1": {"Vzz_1e21_V_per_m2": null}, "Pd2": {"Vzz_1e21_V_per_m2": null}, "Ag": {"Vzz_1e21_V_per_m2": -0.35, "asymmetry": 0.25}, "Au1": {"Vzz_1e21_V_per_m2": -3.51, "asymmetry": 0.12, "Vzz_axis": "at 43° to its shortest bond (to Au)", "isotope": "197Au", "quadrupole_coupling_size_MHz": 46.4, "highest_NQR_line_MHz": 23.2}, "Au2": {"Vzz_1e21_V_per_m2": -2.67, "asymmetry": 0.88, "Vzz_axis": "along a", "isotope": "197Au", "quadrupole_coupling_size_MHz": 35.4, "highest_NQR_line_MHz": 19.9}, "Au3": {"Vzz_1e21_V_per_m2": 4.0, "asymmetry": 0.02, "Vzz_axis": "at 44° to its shortest bond (to Au)", "isotope": "197Au", "quadrupole_coupling_size_MHz": 52.9, "highest_NQR_line_MHz": 26.5}}}, "ground_state": {"method": "r²SCAN", "program": "dft", "energy_above_hull_meV_per_atom": 0, "magnetic_order": "none"}, "notes_on_the_results": {"notes": ["In 10²¹ V/m², Vzz comes out as +0.36 (asymmetry 0.69) at Pd1 and −0.56 (asymmetry 0.20) at Pd2. That isn't given as a value, since it changes much with the k-points.", "At Au2, a coarser mesh of k-points changes the gradient by 6%.", "By Löwdin's projections in the DFT code, Au1's d orbitals hold 9.77 electrons, and dxy + dx²−y² − (dxz + dyz)/2 − dz² is +0.01, with z along the axis of Vzz; Au2's d orbitals hold 9.77 electrons, and dxy + dx²−y² − (dxz + dyz)/2 − dz² is +0.01, with z along the axis of Vzz; Au3's d orbitals hold 9.77 electrons, and dxy + dx²−y² − (dxz + dyz)/2 − dz² is +0.01, with z along the axis of Vzz. These counts move charge from anions to cations, so they compare only between sites with like neighbours, and to about 0.03 electron. A positive imbalance makes Vzz more positive, but uneven p orbitals, which aren't counted, often outweigh it.", "The gradient at Au1, Au2 and Au3 is less sure than the known error says. Those of linear gold(I) were 11 to 38% too small, and those of square-planar gold(III) up to 1.9 mm/s off, most of all where the measured one is near zero.", "At Ag, a coarser mesh of k-points may change the gradient by up to a quarter, or by 0.04 × 10²¹ V/m² where it is small.", "Where the asymmetry is near 1, Vzz's sign and axis say little."]}, "run_times": {"this_property": ["r²SCAN single point with electric field gradients (11 atoms, 1,080 k-points): 61 s on 16 vCPUs (Intel Xeon).", "r²SCAN single point with electric field gradients on a coarser k-mesh as a check (11 atoms, 540 k-points): 24 s on 4 vCPUs (AMD EPYC).", "r²SCAN single point (11 atoms, 540 k-points): 83 s on 16 vCPUs (AMD EPYC).", "Together these used 40 vCPU-minutes."]}}